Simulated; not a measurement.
{"formula": "Ba2ZnNpS5", "space_group": "Cmc2_1", "property": "effective masses", "method": {"name": "r²SCAN+rVV10 without spin–orbit coupling or phonons, as the bare bands' conductivity masses, averaged over each edge's carriers at 300 K", "program": "The DFT code and BoltzTraP2 26.3.1"}, "notes": ["A carrier's mass is the harmonic mean over directions.", "The distance to the next band is the least at one k-point, among the states within 0.1 eV of the edge.", "The moments are held in their order, which a real crystal may have lost at 300 K. Another order, even of nearly the same energy, can halve or double a heavy mass.", "Values are capped at 50 mₑ. A heavier mass is only rough, and the interpolation's noise can make it far too light.", "In reality an actinide's 5f bands are much changed by spin–orbit coupling and by correlation, which are left out, so the figures for any edge that is made of them are only a rough guide.", "The remaining notes are on the crystal's structure and ground state.", "A partly filled 5f shell has several states in r²SCAN, and a calculation can end in one that is up to 0.1 eV per atom above the lowest, with another gap and another ranking of the magnetic orders.", "The ground state's moments on neptunium are the spins alone, without the orbital moments that spin–orbit coupling brings. The real moments on neptunium, and their order, may be quite different, or they may vanish.", "r²SCAN puts the filled 5f levels of neptunium too high and the empty ones too low, so the real gap may be much wider than r²SCAN's.", "With spin–orbit coupling a gap in r²SCAN+rVV10 is usually too narrow, so it needn't be nearer the real one than the gap without.", "r²SCAN+rVV10 can choose the wrong magnetic order, or give one to a crystal that really has none."], "caution": "Some of these results are doubtful; see the notes after them.", "values": {"electron_mass_mₑ": 16, "electron_masses_by_direction_mₑ": {"along a": 5.6, "along c": "over 50", "along b": "over 50"}, "electron_density_of_states_mass_mₑ": 13, "effective_density_of_conduction_states_at_300_K_per_cm3": 1.2e+21, "distance_to_the_next_conduction_band_of_its_spin_eV": 0.0, "hole_mass_mₑ": 3.4, "hole_masses_by_direction_mₑ": {"along a": 1.7, "along c": 4.8, "along b": 14}, "hole_density_of_states_mass_mₑ": 2.7, "effective_density_of_valence_states_at_300_K_per_cm3": 1.1e+20, "distance_to_the_next_valence_band_of_its_spin_eV": 0.0}, "structure": {"cell": {"a": 4.111, "b": 17.76, "c": 12.772}, "sites": [["Ba", "4a", 0, 0.112, 0], ["Ba", "4a", 0, 0.1248, 0.365], ["Zn", "4a", 0, 0.446, 0.2547], ["Np", "4a", 0, 0.2004, 0.6689], ["S", "4a", 0, 0.0482, 0.659], ["S", "4a", 0, 0.294, 0.0295], ["S", "4a", 0, 0.3111, 0.312], ["S", "4a", 0, 0.3473, 0.6799], ["S", "4a", 0, 0.5021, 0.4128]], "relaxed_in": "r²SCAN+rVV10", "starting_structure": "a calculated one from the Alexandria database"}, "ground_state": {"method": "r²SCAN+rVV10", "program": "dft", "energy_above_hull_meV_per_atom": 3, "magnetic_order": "antiferromagnetic", "kind_of_order_is_decided_in_this_method": false}, "notes_on_the_results": {"notes": ["Electrons: 5.59 mₑ along a, 190 along c and 800 along b, with a harmonic mean of 16.2. Their density-of-states mass, with all bands and valleys, is 13.2 mₑ. At the edge's own wavevector, the next band of its spin lies 0.01 eV higher. Among the states within 0.1 eV of the edge, that vertical distance falls to zero.", "HSE06 puts a band edge in another valley, so the masses may differ from these.", "The gap of these bands, 1.19 eV, is well under HSE06's, 2.33, so their edges may be other states than the real ones, or have other shapes.", "The magnetic cell is twice as large as the crystal's primitive cell. That folds the bands, so the next band can be the same one, brought from another wavevector.", "The remaining notes are on the crystal's structure and ground state.", "The magnetic order is undecided, since the lowest states are too close to rank with confidence.", "The ground state's band edges weren't searched for again with spin–orbit coupling, so its gap with that may be too wide."], "on_the_method": {"known_error": "We have no test on magnets or on bands as narrow as its electrons' and holes', whose masses depend strongly on the functional, and whose real carriers often hop as small polarons."}}, "run_times": {"this_property": ["r²SCAN+rVV10 single point with band energies, 8 runs (36 atoms, 60 k-points, spin-polarised): from 4.1 min (bands at 36 k-points) to 27 min (bands at 160 k-points) on 16 vCPUs, summing to 1.9 h.", "BoltzTraP2, band interpolation and Boltzmann transport (36 atoms, 28 bands, 138 irreducible k-points): 4 s on 4 vCPUs (AMD EPYC).", "Together these used 31 vCPU-hours."]}}